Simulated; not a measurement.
{"formula": "Cs2UMo3O12", "space_group": "P2/c", "property": "magnetic ground state among collinear orders", "method": {"name": "r²SCAN+U (U = 1 eV on uranium and 2.7 eV on Mo)", "program": "dft", "known_error": "On oxides and halides of Ce and uranium we have tested it on only two measured magnets, which are too few to give its error."}, "notes": ["The moments are spins alone, and a site's is that within a sphere whose radius is about 0.4 of its atom's shortest bond. That holds only a third to three quarters of a 4d or 5d ion's spin.", "A label such as Mo3 counts that element's sites, in the structure's order.", "The values with spin–orbit coupling rest on a further run, with no atom moved and the spins started along c. All the others leave it out.", "The gap in r²SCAN+U may be too narrow, but a U on Mo or W can also open a gap in a crystal that is really a metal.", "A U can give moments to a compound with one d electron that really has none, as it does the metal SrVO₃, and VO₂, whose ions really pair.", "With a U, an order of the d orbitals can distort a crystal far more than it really does."], "caution": "Some of these results are doubtful; see the notes after them.", "values": {"magnetic_order": "ferromagnetic", "kind_of_order_is_decided_in_this_method": true, "net_moment_μB_per_formula_unit": 2.0, "magnetisation_T": 0.079, "site_moments_μB": {"U": 0.14, "Mo3": 0.08, "Mo1": 0.53, "Mo2": 0.47, "O6": -0.05, "O4": -0.05}, "with_spin_orbit": {"sizes_of_spin_moments_μB": {"Mo": {"from": 0.08, "to": 0.53}}, "net_spin_moment_μB_per_formula_unit": 1.99}, "without_it_on_the_same_k_points": {"sizes_of_spin_moments_μB": {"Mo": {"from": 0.08, "to": 0.53}}, "net_spin_moment_μB_per_formula_unit": 2.0}, "list_of_orders_from_another_structure_or_filling": [{"order": "parallel spins (0.3 μB on U)", "energy_meV_per_magnetic_atom": 0}, {"order": "spins opposed in none of the Mo–Mo pairs at 3.66 Å and all at 6.61 Å (no moment on U)", "energy_meV_per_magnetic_atom": 10.6}, {"order": "spins opposed in 1/3 of the Mo–Mo pairs at 3.66 Å and 1/3 at 6.61 Å", "energy_meV_per_magnetic_atom": 63}, {"order": "parallel spins (0.5 μB on only 1/3 of the Mo)", "energy_meV_per_magnetic_atom": 71}, {"order": "spins opposed in all of the Mo–Mo pairs at 3.66 Å and none at 6.61 Å (no moment on U)", "energy_meV_per_magnetic_atom": 77}]}, "structure": {"cell": {"a": 7.597, "b": 7.346, "c": 12.792, "beta": 124.48}, "sites": [["Cs", "4g", 0.1401, 0.2365, 0.1312], ["U", "2e", 0, 0.7531, 0.25], ["Mo", "2b", 0.5, 0.5, 0], ["Mo", "2d", 0.5, 0, 0], ["Mo", "2f", 0.5, 0.741, 0.25], ["O", "4g", 0.185, 0.4434, 0.878], ["O", "4g", 0.1859, 0.0509, 0.8767], ["O", "4g", 0.2072, 0.2267, 0.6817], ["O", "4g", 0.4535, 0.2602, 0.4456], ["O", "4g", 0.4554, 0.4284, 0.6334], ["O", "4g", 0.4577, 0.0606, 0.6255]], "relaxed_in": "r²SCAN+U (U = 1 eV on uranium and 2.7 eV on Mo)", "starting_structure": "a calculated one from the Alexandria database"}, "ground_state": {"method": "r²SCAN+U", "program": "dft", "energy_above_hull_meV_per_atom": 46}, "notes_on_the_results": {"notes": ["By their coarse meshes of k-points, the list's energies can be several meV off.", "The runs in the list of orders had another structure, spin state or filling of the orbitals than the ground state, so their energies don't measure the coupling of its spins.", "The crystal's relaxation began in space group R-3m with 18 atoms in the primitive cell, and didn't keep that symmetry.", "The pairs that O bridges at over 140° are Mo–O–Mo at 3.67 Å (145°).", "This is the lowest state found from nine collinear starts. The list's distances and energies, per magnetic atom, are from rougher runs with fewer k-points, on the structure to which parallel spins first relaxed. With the two compared states relaxed and with the full k-points, the best other state (spins opposed in all of the pairs at 3.66 Å and none at 6.61 Å) lies 26 meV per magnetic atom higher. The list leaves out the state without moments, which lies at +214. The atoms that count as magnetic here are 2/3 of the Mo.", "Parallel spins end 121 meV per magnetic atom lower from a later start than from their first one, which may come from another structure, other moments or another filling of the orbitals.", "Another order, which lay 10.6 meV per magnetic atom above parallel spins in the rougher runs, has no final run on this state's structure. So their lead may be smaller.", "The electrons with a U may settle in several states, and this is the lowest that a search found in this cell. The orbitals with a U have less symmetry than the starting structure, and the atoms were free to follow."]}}